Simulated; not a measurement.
{"formula": "Hf3Si", "space_group": "I4/mmm", "property": "surface energy and work function", "of": {"face": "(0 0 1)", "terminations": ["HfSi, with 2 Hf at 2.29 Å beneath it as cut", "2 Hf, with HfSi at 2.29 Å beneath it as cut"]}, "method": {"name": "r²SCAN on a slab", "program": "dft", "known_error": "In our r²SCAN tests, work functions were 0.2 eV too low on average and up to 0.7 (37 faces of 16 crystals), and five elements' mean surface energies within 21% of measurement; compounds' are untested."}, "notes": ["The surface stress is rough: in our test on one face of a metal, it went from 0.8 to 1.9 N/m with the mesh and the thickness.", "The cut breaks 23.4 Hf–Hf (3.08 Å) and 23.4 Hf–Si (3.08 Å) bonds per nm², for the two new faces together.", "The slab's two sides differ, so its energy and stress are their means, and any pair of numbers is in the order of the terminations.", "The slab is bare and stoichiometric. A learned potential (PET-OMat) chose its cut and starting positions, from which r²SCAN relaxed it, with its middle held. A reconstruction may have been missed, and no other thickness was tried.", "The values leave out spin–orbit coupling."], "caution": "The crystal's structure or ground state is in some doubt; see the notes after the results.", "structure": {"cell": {"a": 4.135, "c": 9.158}, "sites": [["Hf", "2a", 0, 0, 0], ["Hf", "4d", 0, 0.5, 0.25], ["Si", "2b", 0, 0, 0.5]], "relaxed_in": "r²SCAN", "starting_structure": "a guess, made by putting other elements into a known structure and scaling its cell", "slab": {"atoms": 12, "thickness_A": 13.7, "surface_cell": {"a": 4.14, "b": 4.14, "gamma": 90.0}}}, "values": {"mean_surface_energy_J_per_m2": 1.66, "work_function_eV": [3.58, 4.65], "mean_tensile_surface_stress_averaged_over_directions_N_per_m": 2.2, "outer_atoms_move_out_from_slab_middle_A": [{"Si": -0.23, "Hf": 0.01}, {"Hf": -0.17}]}, "ground_state": {"method": "r²SCAN", "program": "dft", "energy_above_hull_meV_per_atom": 323, "magnetic_order": "none"}, "notes_on_the_results": {"notes": ["The remaining notes are on the crystal's structure and ground state.", "Another structure of this formula, one built by analogy with a form of Hf₃Ge, in space group P4_2/n, lies 284 meV per atom below the crystal."]}, "run_times": {"this_property": ["The learned potential PET-OMat, first guess at the structure, which DFT may not use (4 atoms): 9 s on 4 vCPUs (AMD EPYC).", "The learned potential PET-OMat, screening and relaxations of candidate slabs, 3 runs (at most 112 atoms): from 19 s (1 face) to 3.2 min (13 faces) on 16 vCPUs, summing to 4.1 min.", "r²SCAN relaxation in a fixed cell, 5 runs (cell with vacuum): from 17 s (12 atoms, 81 k-points, 5 steps) to 3.1 min (32 atoms, 35 k-points, 8 steps) on 16 vCPUs (AMD EPYC), summing to 6.4 min.", "r²SCAN single point, 4 runs: from 36 s (4 atoms, 2,940 k-points) to 67 s (4 atoms, 2,700 k-points) on 4 vCPUs (AMD EPYC), summing to 3.4 min.", "r²SCAN single point, 5 runs: from 26 s (8 atoms, 1,260 k-points) to 3.7 min (32 atoms, 70 k-points, cell with vacuum) on 16 vCPUs, summing to 7.6 min.", "Together these used 5.1 vCPU-hours.", "These runs were for 5 cuts of its faces together."]}}